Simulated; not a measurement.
{"formula": "Ag3NiPd3O8", "space_group": "C2/m", "property": "electric field gradients and quadrupole couplings", "method": {"name": "r²SCAN+U (U = 2.4 eV on Ni)", "program": "our DFT code", "known_error": "In our tests on 74 crystals, none a known magnet or with a U, 83 quadrupole couplings lay typically 10% from the measured ones, but small ones can be far off, and in four salts with nearly degenerate d orbitals Fe's Mössbauer splittings were mostly 1.6 to 3 times too large."}, "notes": ["The gradients are for atoms at rest. Vzz is the tensor's principal value of largest size. A coupling is the size of eQVzz/h, for the isotope's tabulated quadrupole moment Q (Stone, IAEA, INDC(NDS)-0833, 2021). A site's number counts its element's sites in the structure's order.", "The gradient at Ni is less sure than the known error says. In our repeats of gradients over 0.3 × 10²¹ V/m² that passed our other checks, our DFT code's and VASP's sizes differed by over a quarter at 17 of 48 sites of Ni and 12 of 44 of Ir, against 4% of all others.", "The gradients are those of the magnetic state, whose order, uneven filling of the orbitals or slight distortion can give a site a gradient or an asymmetry that the structure's symmetry forbids. Where it makes a site's atoms differ, the largest is given. An NQR line leaves out the hyperfine field of that order, which would split it.", "The remaining notes are on the crystal's structure and ground state.", "r²SCAN+U can choose the wrong magnetic order, or give one to a crystal that really has none."], "caution": "Some of these results are doubtful; see the notes after them.", "structure": {"cell": {"a": 10.59, "b": 6.074, "c": 6.277, "beta": 113.9}, "sites": [["Ag", "2a", 0, 0, 0], ["Ag", "4e", 0.25, 0.25, 0], ["Ni", "2c", 0, 0, 0.5], ["Pd", "2d", 0, 0.5, 0.5], ["Pd", "4f", 0.25, 0.25, 0.5], ["O", "4i", 0.2138, 0, 0.6918], ["O", "4i", 0.2926, 0, 0.3141], ["O", "8j", 0.0425, 0.2491, 0.3188]], "relaxed_in": "r²SCAN+U (U = 2.4 eV on Ni)", "starting_structure": "a calculated one from the Alexandria database"}, "values": {"sites": {"Ag1": {"Vzz_1e21_V_per_m2": 12.0, "asymmetry": 0.0}, "Ag2": {"Vzz_1e21_V_per_m2": 8.63, "asymmetry": 0.38}, "Ni": {"Vzz_1e21_V_per_m2": 2.44, "asymmetry": 0.14, "isotope": "61Ni", "quadrupole_coupling_size_MHz": 9.56, "highest_NQR_line_MHz": 4.8}, "Pd1": {"Vzz_1e21_V_per_m2": null}, "Pd2": {"Vzz_1e21_V_per_m2": null}, "O1": {"Vzz_1e21_V_per_m2": -11.3, "asymmetry": 0.09, "Vzz_axis": "towards a neighbouring Ni", "isotope": "17O", "quadrupole_coupling_size_MHz": 6.96, "highest_NQR_line_MHz": 2.09}, "O2": {"Vzz_1e21_V_per_m2": -1.19, "asymmetry": 0.45, "Vzz_axis": "at 59° to its shortest bond (to Pd)", "isotope": "17O", "quadrupole_coupling_size_MHz": 0.738, "highest_NQR_line_MHz": 0.214}, "O3": {"Vzz_1e21_V_per_m2": -12.1, "asymmetry": 0.17, "Vzz_axis": "at 87° to its shortest bond (to Pd)", "isotope": "17O", "quadrupole_coupling_size_MHz": 7.51, "highest_NQR_line_MHz": 2.24}}}, "ground_state": {"method": "r²SCAN+U", "program": "our DFT code", "energy_above_hull_meV_per_atom": 113, "magnetic_order": "ferromagnetic", "kind_of_order_is_decided_in_this_method": false}, "notes_on_the_results": {"notes": ["In 10²¹ V/m², Vzz comes out as +5.25 (asymmetry 0.20) at Pd1 and +4.32 (asymmetry 0.41) at Pd2. That isn't given as a value, since it's what is left of large parts that cancel, on which our codes have disagreed.", "By Löwdin's projections, O1's p orbital along the axis of Vzz holds 1.84 electrons, and the two across it 1.57 each on average; O2's p orbital along the axis of Vzz holds 1.66 electrons, and the two across it 1.62 each on average; O3's p orbital along the axis of Vzz holds 1.85 electrons, and the two across it 1.55 each on average. These counts move charge from anions to cations, so they compare only between sites with like neighbours, and to about 0.03 electron. In our tests such counts followed large changes of a gradient, but not always those of about 10%.", "At Ag1, Ag2 and Ni, a coarser mesh of k-points may change the gradient by up to a quarter, or by 0.04 × 10²¹ V/m² where it is small.", "The remaining notes are on the crystal's structure and ground state.", "The magnetic order is undecided, since the lowest states are too close to rank with confidence.", "The electrons with a U may settle in several states, and this is the lowest that a search found in this cell.", "The crystal comes out as a metal with its U, which suits insulators: a U favours moments, and an order of charges or orbitals that would open a gap can be missed."]}, "run_times": {"this_property": ["Our DFT code, r²SCAN+U single point with electric field gradients, 2 runs (15 atoms, spin-polarised): 53 s (448 k-points) and 1.8 min (1,080 k-points) on 16 vCPUs (AMD EPYC).", "Our DFT code, r²SCAN+U single point (15 atoms, 480 k-points, spin-polarised): 91 s on 16 vCPUs (AMD EPYC).", "Together these used 67 vCPU-minutes."]}}